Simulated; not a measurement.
{"formula": "Pd5SnAs", "space_group": "P4/mmm", "property": "relaxed structure and formation energy", "method": {"name": "r²SCAN", "program": "our DFT code", "known_error": "On alloys and other crystals with few anions or none in our tests, it missed measured formation enthalpies by 0.05 eV per atom and volumes by 1.5% on average. Its competing phases and elements may have used any of our builds. Put on one zero, their energies agreed within 0.13 meV per atom in nine of ten, but about one magnetic run in fifty ended in another state."}, "notes": ["A learned potential took the relaxation's first steps, and DFT finished it. No distortion of lower symmetry was looked for, except any that an order of spins or orbitals brings, so the crystal may be unstable against one.", "The values with spin–orbit coupling rest on a further run, with no atom moved. All the others leave it out.", "The hull is built from a list of measured and predicted phases of these elements, in the same method. Most of those were relaxed by a learned potential and then loosely by DFT, which in a few left the potential's cell as it was.", "In our tests the cohesive energies of 22 transition metals missed by 0.4 eV per atom on average, and a compound carries its elements' errors in proportion.", "The states at the Fermi level are averaged over about 0.1 eV.", "A label such as Pd1 counts that element's sites, in the structure's order.", "Our list of phases has no other structure of this formula, so none was compared.", "r²SCAN puts grey tin, the reference for Sn, about 0.1 eV per atom too far below white tin, the metal (against the real difference in Mehl et al., arXiv:2010.07168). So a metal's formation energy can be about 0.1 eV too high for each Sn atom, as our fit to measured intermetallics also finds, with a wide scatter. That changes its energy above the hull only where elemental Sn is a competing phase."], "structure": {"cell": {"a": 4.026, "c": 7.019}, "sites": [["Pd", "1a", 0, 0, 0], ["Pd", "4i", 0, 0.5, 0.2872], ["Sn", "1c", 0.5, 0.5, 0], ["As", "1b", 0, 0, 0.5]], "relaxed_in": "r²SCAN", "before_relaxation": {"source": "a calculated one, made by putting other elements into a structure from the Materials Project or the Crystallography Open Database and relaxing it with the learned potential PET-OMat", "space_group": "P4/mmm", "cell": {"a": 4.048, "c": 7.116}, "sites": [["Pd", "1a", 0, 0, 0], ["Pd", "4i", 0, 0.5, 0.2871], ["Sn", "1c", 0.5, 0.5, 0], ["As", "1b", 0, 0, 0.5]]}}, "values": {"formation_energy_eV_per_atom": -0.48, "energy_above_hull_meV_per_atom": 0, "cohesive_energy_eV_per_atom": 4.28, "band_gap_eV": 0.0, "states_at_fermi_level_per_eV_per_atom": 0.5, "unenhanced_sommerfeld_coefficient_mJ_per_K2_per_mol_of_atoms": 1.19, "density_g_per_cm3": 10.6, "volume_Å3_per_atom": 16.25, "magnetic_order": "none", "formation_energy_with_spin_orbit_eV_per_atom": -0.475, "band_gap_with_spin_orbit_eV": 0.0, "states_at_fermi_level_with_spin_orbit_per_eV_per_atom": 0.49, "dimensions_of_bonding": 3, "is_polar": false, "nearest_neighbours_Å": {"Pd–As": 2.51, "Pd–Sn": 2.85}, "neighbours": {"Pd1": "4 Sn at 2.85 Å and 8 Pd at 2.85 Å [cuboctahedron]", "Pd2": "2 As at 2.51 Å (107° apart), 7 Pd (6 at 2.85 and 1 at 2.99 Å) and 2 Sn at 2.85 Å", "Sn": "12 Pd at 2.85 Å [cuboctahedron]", "As": "8 Pd at 2.51 Å [AsPd₈ cube]"}, "lowest_mixture_of_other_formulas": [{"formula": "Pd7SnAs2", "space_group": "I4/mmm", "share_of_atoms": 0.714, "formation_energy_eV_per_atom": -0.43, "structure_is_from": "Alexandria"}, {"formula": "Pd3Sn", "space_group": "Pm-3m", "share_of_atoms": 0.286, "formation_energy_eV_per_atom": -0.5, "structure_is_from": "the Materials Project"}], "energy_above_that_mixture_meV_per_atom": -30}, "repeats": [{"of": "relaxation and ground state", "report": ["VASP relaxed Pd₅SnAs again in r²SCAN, from our DFT code's structure but with its own starting spins, with VASP's own PAW files and energies of the elements. Our DFT code's values are in brackets.", "It has space group P4/mmm, with a = 4.034 Å (4.026 Å), c = 6.991 Å (7.019 Å), and no atom shifted by more than 0.002 Å within the cell.", "Formation energy: −0.481 eV per atom (−0.480).", "Volume: 16.25 Å³ per atom (16.25).", "Gap: 0.00 eV (0.00)."], "run_times": {"this_calculation": ["The learned potential PET-OMat, finite-difference Hessian to precondition DFT's relaxation, 2 runs (7 atoms): 12 s each on 4 vCPUs (AMD EPYC)."]}}], "notes_on_the_results": {"notes": ["The formation energy is relative to fcc Pd (ferromagnetic in r²SCAN, unlike the real metal; the moments lower that metal by about 10 meV per Pd atom), grey Sn and black As (not its usual form).", "The relaxed crystal is itself among the listed phases, one built by analogy with a form of Pd₅SnP.", "No lower state came from starting with parallel spins."]}, "run_times": {"relaxation_and_ground_state": ["Our DFT code, r²SCAN single point, 5 runs (7 atoms): from 7 s (72 k-points, spin-polarised) to 14 s (720 k-points) on 4 vCPUs (AMD EPYC), summing to 51 s.", "Our DFT code, r²SCAN relaxation (7 atoms, 384 k-points, 6 steps): 17 s on 4 vCPUs (AMD EPYC).", "Our DFT code, r²SCAN relaxation (7 atoms, 720 k-points, 4 steps): 11 s on 16 vCPUs (AMD EPYC).", "Our DFT code, r²SCAN single point with band energies (7 atoms, 384 k-points, bands at 175 k-points): 15 s on 4 vCPUs (AMD EPYC).", "Our DFT code, r²SCAN single point with density of states (7 atoms, 196 k-points, 1,568-point k-mesh for the density of states): 12 s on 4 vCPUs (AMD EPYC).", "Our DFT code, r²SCAN+SOC single point with density of states (7 atoms, 196 k-points, 1,568-point k-mesh for the density of states): 21 s on 16 vCPUs (AMD EPYC).", "Together these used 15 vCPU-minutes."]}}